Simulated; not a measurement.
{"material": "amorphous Sc₂O₃ on InSb", "family": "amorphous insulators on silicon, germanium and other cubic channels", "design": {"channel": "InSb", "host": "Sc", "guest": null, "share": 0.2, "nitrogen": 0}, "what": "one periodic stack of amorphous Sc₂O₃ and InSb(001), with two interfaces", "formula": "In48Sc74O123Sb40", "method": "A stack is periodic, with two abrupt interfaces on InSb(001), and has no native oxide, interlayer, hydrogen or fixed charge. Both of the channel's faces end in In. The insulator has just enough extra anions to take the electrons of the faces' cut bonds. The insulator was melted and quenched between the faces by the learned potential PET-MAD, with every mass set to 25 u, under restraints that keep the channel whole, its back bonds free of anions, the anions apart and the film unpolarised. Then r²SCAN relaxed it for up to about eight steps at one k-point, with the channel's inner planes held, and lined up the two sides by the potentials at their atoms. The insulator's edges are medians over 6 cells of the glass alone, which PET-MAD quenched and r²SCAN relaxed. They are from PBE0 with 1/ε∞ of exact exchange, in one snapshot of PET-MAD's zero-point and 300 K vibrations. The channel's edges are HSE06's at r²SCAN's lattice, with the valence edge raised as spin–orbit coupling raises r²SCAN's. The code is our DFT code, but for the channel's lattice and spin–orbit shift and the glass's ε∞, which are VASP's.", "check_against_measurements": {"summary": "This method failed its check, against internal photoemission from one group on 12 channels and photoemission from seven groups on silicon. Between channels, a change in the insulator's conduction edge over the channel's valence edge was 0.68 eV off (root mean square), where 0.5 was allowed and predicting no change gives 0.70. A change of insulator was 0.69 eV off for electrons, against 0.64, and 0.87 for holes, against 0.92. Without silica, both were about twice as far off as predicting no change. Against internal photoemission, the conduction edges of insulators other than silica lay 0.5 eV too low on silicon, on average, and 0.5 eV too high on germanium. Barriers for holes were 0.7 eV too high on average, and Al₂O₃'s and HfO₂'s on silicon 0.9 to 2.3 eV too high. Nine of the alloy channels weren't compared, SiGe among them. The channel's gap, which the barrier for electrons subtracts, is unchecked, as are the density, the permittivity and the bonds.", "properties": {}}, "caveats": ["The potential feels no long-range field, and it sets where the ions near the interface end up, and so the interface's dipole. Melting eight pairs again in r²SCAN moved their mean barriers by up to 0.7 eV, and the standard errors leave that out.", "A stack has a gap if r²SCAN gives it over 0.3 eV at its one k-point. The others are averaged in, and the mean is unsound if they are the majority.", "By our own rule, a cell is partly crystallised if its cations' strongest Bragg peak is over half a perfect crystal's. Glassy ones have 0.15 to 0.4 of it, and some lie between.", "The hybrid's gaps of these glasses can miss those of real films by about 2 eV either way. Silica's is 9.9 eV against a measured 8.9 (Afanas'ev and Stesmans, 2000)."], "caution": "Some of these results are doubtful; see the notes after them.", "this_stack": {"electron_barrier_ev": 3.55, "hole_barrier_ev": 2.21, "r2scan_gap_at_one_k_point_ev": 0.927}, "mean_of_all_stacks": {"electron_barrier_ev": 3.278, "hole_barrier_ev": 2.483, "percent_with_a_gap": 90.0}, "partly_crystallised": false, "strongest_bragg_peak_of_the_cations": 0.292, "mean_atom_of_the_channel_faces": {"bonds_to_insulator_anions": 2.062, "bonds_to_insulator_cations": 0.375, "bonds_along_the_face": 0.0, "share_with_under_four_bonds": 0.062}, "largest_force_left_ev_angstrom": 0.119, "quench_ps": 13.8, "structure_from_learned_potential": {"lattice_angstrom": [[13.113, 0.0, 0.0], [0.0, 13.113, 0.0], [0.0, 0.0, 35.174]], "sites_fractional": [["In", 0.0138, 0.9921, 0.4644], ["In", 0.2533, 0.2604, 0.4579], ["In", 0.0184, 0.5113, 0.4667], ["In", 0.205, 0.7381, 0.4626], ["In", 0.5562, 0.0313, 0.4819], ["In", 0.7297, 0.2602, 0.4756], ["In", 0.4357, 0.4667, 0.4533], ["In", 0.7947, 0.7798, 0.4832], ["Sb", 0.1194, 0.3792, 0.4154], ["Sb", 0.3836, 0.11, 0.4253], ["Sb", 0.1235, 0.8796, 0.4119], ["Sb", 0.3587, 0.6392, 0.4176], ["Sb", 0.6132, 0.3716, 0.4207], ["Sb", 0.8751, 0.1353, 0.428], ["Sb", 0.6445, 0.8838, 0.43], ["Sb", 0.8661, 0.6252, 0.4259], ["In", 0.9939, 0.2452, 0.3735], ["In", 0.2597, 0.0092, 0.3717], ["In", 0.9898, 0.7401, 0.3737], ["In", 0.2493, 0.5021, 0.3708], ["In", 0.4921, 0.2391, 0.3738], ["In", 0.7553, 0.0055, 0.3762], ["In", 0.5104, 0.7623, 0.3763], ["In", 0.749, 0.5008, 0.3752], ["Sb", 0.125, 0.125, 0.3262], ["Sb", 0.375, 0.375, 0.3262], ["Sb", 0.125, 0.625, 0.3262], ["Sb", 0.375, 0.875, 0.3262], ["Sb", 0.625, 0.125, 0.3262], ["Sb", 0.875, 0.375, 0.3262], ["Sb", 0.625, 0.625, 0.3262], ["Sb", 0.875, 0.875, 0.3262], ["In", 0.0, 0.0, 0.2796], ["In", 0.25, 0.25, 0.2796], ["In", 0.0, 0.5, 0.2796], ["In", 0.25, 0.75, 0.2796], ["In", 0.5, 0.0, 0.2796], ["In", 0.75, 0.25, 0.2796], ["In", 0.5, 0.5, 0.2796], ["In", 0.75, 0.75, 0.2796], ["Sb", 0.125, 0.375, 0.233], ["Sb", 0.375, 0.125, 0.233], ["Sb", 0.125, 0.875, 0.233], ["Sb", 0.375, 0.625, 0.233], ["Sb", 0.625, 0.375, 0.233], ["Sb", 0.875, 0.125, 0.233], ["Sb", 0.625, 0.875, 0.233], ["Sb", 0.875, 0.625, 0.233], ["In", 0.0, 0.25, 0.1864], ["In", 0.25, 0.0, 0.1864], ["In", 0.0, 0.75, 0.1864], ["In", 0.25, 0.5, 0.1864], ["In", 0.5, 0.25, 0.1864], ["In", 0.75, 0.0, 0.1864], ["In", 0.5, 0.75, 0.1864], ["In", 0.75, 0.5, 0.1864], ["Sb", 0.125, 0.125, 0.1398], ["Sb", 0.375, 0.375, 0.1398], ["Sb", 0.125, 0.625, 0.1398], ["Sb", 0.375, 0.875, 0.1398], ["Sb", 0.625, 0.125, 0.1398], ["Sb", 0.875, 0.375, 0.1398], ["Sb", 0.625, 0.625, 0.1398], ["Sb", 0.875, 0.875, 0.1398], ["In", 0.9838, 0.0137, 0.0949], ["In", 0.2558, 0.2481, 0.0925], ["In", 0.9989, 0.501, 0.0963], ["In", 0.2492, 0.7533, 0.0926], ["In", 0.4862, 0.0139, 0.0923], ["In", 0.7471, 0.25, 0.0909], ["In", 0.4973, 0.5028, 0.0901], ["In", 0.7572, 0.7421, 0.0921], ["Sb", 0.12, 0.3763, 0.0503], ["Sb", 0.3845, 0.149, 0.0393], ["Sb", 0.124, 0.8985, 0.0534], ["Sb", 0.3689, 0.6296, 0.0394], ["Sb", 0.6399, 0.3899, 0.0407], ["Sb", 0.8516, 0.1111, 0.0426], ["Sb", 0.6108, 0.8685, 0.0532], ["Sb", 0.8896, 0.6187, 0.0452], ["In", 0.9863, 0.2488, 0.0078], ["In", 0.2103, 0.0564, 0.0077], ["In", 0.0128, 0.7701, 0.0068], ["In", 0.203, 0.529, 0.0034], ["In", 0.5434, 0.2628, 0.9879], ["In", 0.6868, 0.9961, 0.9978], ["In", 0.5089, 0.7545, 0.9972], ["In", 0.8082, 0.4639, 0.9934], ["Sc", 0.1419, 0.7556, 0.8488], ["Sc", 0.3556, 0.7522, 0.6281], ["Sc", 0.1351, 0.4088, 0.7891], ["O", 0.4528, 0.8253, 0.9478], ["O", 0.4181, 0.7595, 0.514], ["Sc", 0.9933, 0.5579, 0.8419], ["O", 0.2383, 0.1559, 0.8845], ["O", 0.132, 0.5482, 0.9538], ["O", 0.7696, 0.5389, 0.9439], ["O", 0.9845, 0.6232, 0.7202], ["Sc", 0.9585, 0.0804, 0.8655], ["O", 0.8942, 0.9441, 0.8718], ["O", 0.5809, 0.5587, 0.6554], ["O", 0.852, 0.3753, 0.7844], ["O", 0.078, 0.6544, 0.4822], ["O", 0.032, 0.5296, 0.7852], ["Sc", 0.1281, 0.1721, 0.7847], ["O", 0.3038, 0.5247, 0.5467], ["Sc", 0.5623, 0.5773, 0.8416], ["O", 0.6184, 0.0769, 0.7908], ["O", 0.465, 0.1553, 0.5062], ["Sc", 0.5497, 0.5907, 0.6031], ["O", 0.4246, 0.6864, 0.7452], ["O", 0.4307, 0.1495, 0.5827], ["O", 0.9004, 0.9258, 0.696], ["Sc", 0.562, 0.0221, 0.7439], ["Sc", 0.9918, 0.0421, 0.7012], ["O", 0.9321, 0.8802, 0.4968], ["O", 0.2172, 0.0536, 0.7969], ["O", 0.5081, 0.4736, 0.7141], ["Sc", 0.1118, 0.3724, 0.6321], ["Sc", 0.4407, 0.4264, 0.5442], ["O", 0.0465, 0.2965, 0.7638], ["O", 0.965, 0.1623, 0.9131], ["O", 0.6737, 0.7146, 0.5153], ["Sc", 0.2386, 0.9228, 0.685], ["Sc", 0.6541, 0.9646, 0.5836], ["Sc", 0.9121, 0.4915, 0.7491], ["Sc", 0.1667, 0.2813, 0.8613], ["O", 0.831, 0.5447, 0.8338], ["O", 0.4166, 0.0953, 0.7402], ["O", 0.644, 0.7258, 0.9657], ["O", 0.825, 0.5632, 0.6569], ["Sc", 0.3486, 0.0004, 0.7749], ["O", 0.4196, 0.5528, 0.8286], ["O", 0.0551, 0.441, 0.5177], ["Sc", 0.8089, 0.4164, 0.6555], ["Sc", 0.7883, 0.1303, 0.5478], ["Sc", 0.6629, 0.8021, 0.8449], ["O", 0.2392, 0.667, 0.5981], ["O", 0.7271, 0.1148, 0.8956], ["Sc", 0.7593, 0.9669, 0.8955], ["O", 0.0909, 0.0155, 0.8912], ["O", 0.1995, 0.0065, 0.953], ["Sc", 0.5709, 0.4009, 0.6665], ["Sc", 0.1985, 0.9274, 0.5491], ["O", 0.6457, 0.5131, 0.7953], ["O", 0.1939, 0.2247, 0.515], ["O", 0.2459, 0.4137, 0.8745], ["O", 0.2522, 0.8738, 0.8872], ["O", 0.125, 0.02, 0.6699], ["Sc", 0.3378, 0.1589, 0.5356], ["O", 0.9103, 0.7327, 0.9643], ["Sc", 0.2083, 0.3972, 0.5345], ["Sc", 0.1272, 0.467, 0.9052], ["Sc", 0.3954, 0.153, 0.8752], ["O", 0.7952, 0.9689, 0.5582], ["O", 0.8735, 0.7093, 0.5293], ["Sc", 0.0298, 0.6699, 0.9262], ["O", 0.1157, 0.7685, 0.9616], ["O", 0.5671, 0.9479, 0.5331], ["O", 0.213, 0.7019, 0.8039], ["O", 0.1326, 0.5237, 0.6578], ["Sc", 0.3447, 0.4179, 0.8326], ["Sc", 0.38, 0.2889, 0.6169], ["O", 0.6152, 0.6589, 0.7182], ["O", 0.2694, 0.3741, 0.6354], ["O", 0.9153, 0.1649, 0.6943], ["O", 0.8478, 0.3542, 0.8685], ["Sc", 0.5492, 0.7707, 0.7527], ["O", 0.1101, 0.2601, 0.675], ["O", 0.6932, 0.3858, 0.6201], ["O", 0.5488, 0.1303, 0.864], ["O", 0.022, 0.7122, 0.6543], ["Sc", 0.2053, 0.6383, 0.6823], ["O", 0.6817, 0.9587, 0.8463], ["O", 0.4325, 0.0598, 0.9197], ["O", 0.1998, 0.7804, 0.5214], ["O", 0.6006, 0.6872, 0.8786], ["O", 0.5162, 0.8799, 0.8743], ["Sc", 0.431, 0.1382, 0.6844], ["Sc", 0.7831, 0.695, 0.9393], ["O", 0.6757, 0.9141, 0.6389], ["O", 0.9342, 0.4188, 0.6989], ["O", 0.443, 0.4601, 0.6018], ["Sc", 0.5897, 0.8031, 0.9202], ["O", 0.485, 0.5314, 0.503], ["O", 0.1465, 0.4473, 0.5829], ["O", 0.0071, 0.707, 0.8229], ["O", 0.5541, 0.0565, 0.6859], ["Sc", 0.3546, 0.0244, 0.6067], ["O", 0.8312, 0.5025, 0.5607], ["Sc", 0.6445, 0.5103, 0.7366], ["O", 0.5657, 0.3338, 0.5491], ["O", 0.1237, 0.8966, 0.8251], ["Sc", 0.9425, 0.3156, 0.9147], ["Sc", 0.5726, 0.3122, 0.8739], ["O", 0.9684, 0.4771, 0.905], ["O", 0.6634, 0.2786, 0.83], ["O", 0.6231, 0.5437, 0.5568], ["O", 0.4307, 0.3037, 0.8557], ["O", 0.2549, 0.92, 0.7409], ["Sc", 0.2082, 0.0048, 0.8529], ["O", 0.6222, 0.8879, 0.7203], ["Sc", 0.2851, 0.5102, 0.6102], ["O", 0.9424, 0.1091, 0.5523], ["O", 0.4471, 0.6887, 0.58], ["O", 0.3426, 0.6056, 0.6584], ["O", 0.3046, 0.8655, 0.5887], ["O", 0.0989, 0.3085, 0.9149], ["Sc", 0.121, 0.9306, 0.7706], ["O", 0.7756, 0.2857, 0.5328], ["Sc", 0.7091, 0.6569, 0.6633], ["Sc", 0.7513, 0.8995, 0.6869], ["O", 0.4806, 0.2747, 0.6614], ["O", 0.0525, 0.8137, 0.7421], ["O", 0.7006, 0.4087, 0.6976], ["O", 0.1095, 0.6062, 0.8779], ["O", 0.6733, 0.1292, 0.504], ["O", 0.7473, 0.8086, 0.8989], ["O", 0.1048, 0.1641, 0.9851], ["Sc", 0.9508, 0.7722, 0.7003], ["Sc", 0.1047, 0.7416, 0.6087], ["O", 0.2083, 0.6246, 0.7362], ["O", 0.0585, 0.1787, 0.8347], ["Sc", 0.9906, 0.4937, 0.5687], ["Sc", 0.0851, 0.6737, 0.7665], ["Sc", 0.437, 0.8831, 0.549], ["Sc", 0.3072, 0.6788, 0.5463], ["Sc", 0.5319, 0.9958, 0.8321], ["O", 0.6534, 0.954, 0.9407], ["O", 0.669, 0.1161, 0.5827], ["O", 0.7972, 0.7679, 0.8216], ["O", 0.098, 0.2376, 0.5983], ["O", 0.5467, 0.2604, 0.9286], ["Sc", 0.5276, 0.9147, 0.6592], ["O", 0.3303, 0.3817, 0.4855], ["O", 0.3138, 0.1557, 0.6432], ["Sc", 0.0217, 0.7341, 0.5273], ["Sc", 0.1616, 0.1488, 0.6389], ["O", 0.4843, 0.9186, 0.7799], ["Sc", 0.9942, 0.2803, 0.7092], ["Sc", 0.1371, 0.8888, 0.9251], ["O", 0.0911, 0.0097, 0.5181], ["Sc", 0.7369, 0.407, 0.8221], ["O", 0.2686, 0.4758, 0.7873], ["O", 0.0425, 0.7956, 0.8932], ["O", 0.8984, 0.3431, 0.9708], ["Sc", 0.9333, 0.2897, 0.82], ["Sc", 0.7567, 0.6382, 0.5589], ["O", 0.6139, 0.1253, 0.9815], ["O", 0.335, 0.3144, 0.5592], ["Sc", 0.0931, 0.1511, 0.552], ["O", 0.3374, 0.9966, 0.5354], ["Sc", 0.9436, 0.9535, 0.5481], ["Sc", 0.1196, 0.1366, 0.9274], ["Sc", 0.7557, 0.6389, 0.7962], ["O", 0.8873, 0.6561, 0.8938], ["O", 0.3697, 0.9734, 0.663], ["Sc", 0.9047, 0.7899, 0.8614], ["Sc", 0.8197, 0.505, 0.8913], ["O", 0.4934, 0.9396, 0.6024], ["Sc", 0.5607, 0.1855, 0.5505], ["O", 0.6095, 0.7136, 0.8012], ["O", 0.055, 0.3941, 0.8394], ["O", 0.0537, 0.854, 0.5715], ["O", 0.6404, 0.4561, 0.8694], ["Sc", 0.9826, 0.557, 0.6655], ["Sc", 0.3192, 0.618, 0.7798], ["Sc", 0.5361, 0.6614, 0.5213], ["O", 0.8589, 0.1567, 0.8294], ["O", 0.9642, 0.4362, 0.6233], ["O", 0.4756, 0.7683, 0.6637], ["O", 0.7916, 0.5762, 0.7482], ["O", 0.7988, 0.7602, 0.6886], ["O", 0.0349, 0.6421, 0.5729], ["Sc", 0.4713, 0.6171, 0.6945], ["O", 0.3739, 0.0247, 0.8414], ["O", 0.2223, 0.7865, 0.6604], ["Sc", 0.7065, 0.4031, 0.5642], ["O", 0.2233, 0.286, 0.8079], ["Sc", 0.7068, 0.1339, 0.8353], ["Sc", 0.3953, 0.9176, 0.9065], ["O", 0.0515, 0.0601, 0.753], ["O", 0.6853, 0.6817, 0.6074], ["Sc", 0.5882, 0.1034, 0.923], ["O", 0.1987, 0.0637, 0.5845]]}, "structure_after_r2scan": {"lattice_angstrom": [[13.113, 0.0, 0.0], [0.0, 13.113, 0.0], [0.0, 0.0, 35.174]], "sites_fractional": [["In", 0.0188, 0.9855, 0.4643], ["In", 0.2577, 0.2529, 0.4567], ["In", 0.0269, 0.5063, 0.4654], ["In", 0.214, 0.7337, 0.4615], ["In", 0.5662, 0.0237, 0.481], ["In", 0.7411, 0.2508, 0.4752], ["In", 0.4403, 0.462, 0.453], ["In", 0.8037, 0.7732, 0.4835], ["Sb", 0.1244, 0.3735, 0.414], ["Sb", 0.3868, 0.1062, 0.4237], ["Sb", 0.1283, 0.8747, 0.4114], ["Sb", 0.3646, 0.6338, 0.4164], ["Sb", 0.6182, 0.3653, 0.4218], ["Sb", 0.8824, 0.1307, 0.4272], ["Sb", 0.6512, 0.8785, 0.4292], ["Sb", 0.8702, 0.6191, 0.4262], ["In", 0.9948, 0.2453, 0.3726], ["In", 0.2592, 0.009, 0.3714], ["In", 0.9893, 0.7387, 0.3741], ["In", 0.2497, 0.5015, 0.3702], ["In", 0.4933, 0.2395, 0.3738], ["In", 0.7557, 0.0049, 0.3761], ["In", 0.5121, 0.7623, 0.3766], ["In", 0.7472, 0.4987, 0.3758], ["Sb", 0.125, 0.125, 0.3262], ["Sb", 0.375, 0.375, 0.3262], ["Sb", 0.125, 0.625, 0.3262], ["Sb", 0.375, 0.875, 0.3262], ["Sb", 0.625, 0.125, 0.3262], ["Sb", 0.875, 0.375, 0.3262], ["Sb", 0.625, 0.625, 0.3262], ["Sb", 0.875, 0.875, 0.3262], ["In", 0.0, 0.0, 0.2796], ["In", 0.25, 0.25, 0.2796], ["In", 0.0, 0.5, 0.2796], ["In", 0.25, 0.75, 0.2796], ["In", 0.5, 0.0, 0.2796], ["In", 0.75, 0.25, 0.2796], ["In", 0.5, 0.5, 0.2796], ["In", 0.75, 0.75, 0.2796], ["Sb", 0.125, 0.375, 0.233], ["Sb", 0.375, 0.125, 0.233], ["Sb", 0.125, 0.875, 0.233], ["Sb", 0.375, 0.625, 0.233], ["Sb", 0.625, 0.375, 0.233], ["Sb", 0.875, 0.125, 0.233], ["Sb", 0.625, 0.875, 0.233], ["Sb", 0.875, 0.625, 0.233], ["In", 0.0, 0.25, 0.1864], ["In", 0.25, 0.0, 0.1864], ["In", 0.0, 0.75, 0.1864], ["In", 0.25, 0.5, 0.1864], ["In", 0.5, 0.25, 0.1864], ["In", 0.75, 0.0, 0.1864], ["In", 0.5, 0.75, 0.1864], ["In", 0.75, 0.5, 0.1864], ["Sb", 0.125, 0.125, 0.1398], ["Sb", 0.375, 0.375, 0.1398], ["Sb", 0.125, 0.625, 0.1398], ["Sb", 0.375, 0.875, 0.1398], ["Sb", 0.625, 0.125, 0.1398], ["Sb", 0.875, 0.375, 0.1398], ["Sb", 0.625, 0.625, 0.1398], ["Sb", 0.875, 0.875, 0.1398], ["In", 0.9898, 0.0076, 0.0943], ["In", 0.2593, 0.2454, 0.0921], ["In", 0.0037, 0.4961, 0.0961], ["In", 0.253, 0.7496, 0.0923], ["In", 0.4927, 0.0078, 0.0918], ["In", 0.7493, 0.2467, 0.0901], ["In", 0.5025, 0.4978, 0.0897], ["In", 0.7612, 0.7372, 0.0925], ["Sb", 0.1213, 0.3686, 0.0493], ["Sb", 0.3888, 0.1432, 0.039], ["Sb", 0.1286, 0.8924, 0.0519], ["Sb", 0.3736, 0.6242, 0.0394], ["Sb", 0.6442, 0.3837, 0.0388], ["Sb", 0.856, 0.1048, 0.0421], ["Sb", 0.616, 0.8612, 0.0524], ["Sb", 0.8925, 0.6124, 0.0447], ["In", 0.9934, 0.2378, 0.0063], ["In", 0.2177, 0.0473, 0.0062], ["In", 0.0193, 0.7595, 0.0061], ["In", 0.2083, 0.5211, 0.0033], ["In", 0.5483, 0.2486, 0.9872], ["In", 0.6965, 0.9858, 0.9967], ["In", 0.5177, 0.744, 0.9962], ["In", 0.8176, 0.4535, 0.9926], ["Sc", 0.1525, 0.739, 0.8482], ["Sc", 0.3675, 0.743, 0.6262], ["Sc", 0.1461, 0.3937, 0.7877], ["O", 0.4605, 0.811, 0.9467], ["O", 0.4298, 0.7489, 0.5126], ["Sc", 0.005, 0.5409, 0.8405], ["O", 0.2483, 0.1416, 0.8831], ["O", 0.1382, 0.5364, 0.9533], ["O", 0.7814, 0.5261, 0.943], ["O", 0.997, 0.6084, 0.7189], ["Sc", 0.967, 0.0661, 0.8653], ["O", 0.9032, 0.9288, 0.8717], ["O", 0.5945, 0.5468, 0.6542], ["O", 0.8652, 0.3615, 0.7835], ["O", 0.0862, 0.6494, 0.4794], ["O", 0.0442, 0.5145, 0.7836], ["Sc", 0.1388, 0.1569, 0.7842], ["O", 0.3168, 0.5127, 0.5467], ["Sc", 0.5728, 0.5615, 0.8393], ["O", 0.6278, 0.0632, 0.7897], ["O", 0.4754, 0.1454, 0.5046], ["Sc", 0.5621, 0.5825, 0.6025], ["O", 0.4373, 0.6712, 0.7437], ["O", 0.4405, 0.1374, 0.5809], ["O", 0.9138, 0.9116, 0.6936], ["Sc", 0.572, 0.0076, 0.7429], ["Sc", 0.0051, 0.028, 0.6995], ["O", 0.9376, 0.8741, 0.4956], ["O", 0.2275, 0.0386, 0.7963], ["O", 0.5209, 0.4601, 0.7117], ["Sc", 0.1233, 0.3596, 0.6301], ["Sc", 0.4555, 0.4166, 0.545], ["O", 0.0601, 0.2812, 0.7622], ["O", 0.9752, 0.1508, 0.9122], ["O", 0.684, 0.7059, 0.5147], ["Sc", 0.2502, 0.9103, 0.6843], ["Sc", 0.6642, 0.954, 0.5832], ["Sc", 0.9239, 0.4773, 0.7477], ["Sc", 0.1769, 0.2679, 0.8603], ["O", 0.8436, 0.5303, 0.8329], ["O", 0.4265, 0.0802, 0.7393], ["O", 0.651, 0.7102, 0.9648], ["O", 0.8395, 0.5513, 0.6551], ["Sc", 0.3596, 0.9855, 0.7745], ["O", 0.4315, 0.5337, 0.8254], ["O", 0.0678, 0.4356, 0.5155], ["Sc", 0.8241, 0.4037, 0.6536], ["Sc", 0.7988, 0.1192, 0.5474], ["Sc", 0.6718, 0.7869, 0.8436], ["O", 0.2512, 0.6583, 0.5959], ["O", 0.7384, 0.0984, 0.8944], ["Sc", 0.7671, 0.9501, 0.8946], ["O", 0.0996, 0.0018, 0.8903], ["O", 0.2085, 0.9956, 0.952], ["Sc", 0.5853, 0.3889, 0.664], ["Sc", 0.2111, 0.9178, 0.547], ["O", 0.659, 0.4979, 0.7937], ["O", 0.2043, 0.2144, 0.5134], ["O", 0.2558, 0.4011, 0.8722], ["O", 0.2621, 0.8618, 0.8868], ["O", 0.1388, 0.0084, 0.6681], ["Sc", 0.3472, 0.147, 0.5342], ["O", 0.9183, 0.7222, 0.9632], ["Sc", 0.2213, 0.3889, 0.5332], ["Sc", 0.1392, 0.4545, 0.9043], ["Sc", 0.406, 0.1398, 0.8742], ["O", 0.8046, 0.9591, 0.557], ["O", 0.8843, 0.7027, 0.5288], ["Sc", 0.038, 0.6566, 0.9254], ["O", 0.1228, 0.7563, 0.9615], ["O", 0.5777, 0.9415, 0.5319], ["O", 0.2241, 0.6825, 0.8035], ["O", 0.1473, 0.5135, 0.6546], ["Sc", 0.3549, 0.3995, 0.8302], ["Sc", 0.3927, 0.2761, 0.6155], ["O", 0.6273, 0.6451, 0.7169], ["O", 0.2808, 0.361, 0.6328], ["O", 0.9304, 0.1511, 0.692], ["O", 0.8593, 0.3397, 0.8671], ["Sc", 0.5612, 0.7557, 0.7514], ["O", 0.1233, 0.2486, 0.6729], ["O", 0.7074, 0.375, 0.6183], ["O", 0.5599, 0.1163, 0.863], ["O", 0.0347, 0.6989, 0.6535], ["Sc", 0.2162, 0.6285, 0.6809], ["O", 0.6919, 0.9435, 0.8446], ["O", 0.4435, 0.0476, 0.9188], ["O", 0.2109, 0.7699, 0.5201], ["O", 0.6062, 0.6722, 0.8768], ["O", 0.5269, 0.8671, 0.8739], ["Sc", 0.4429, 0.1273, 0.6839], ["Sc", 0.7921, 0.6822, 0.9384], ["O", 0.6882, 0.9029, 0.6379], ["O", 0.9477, 0.4044, 0.6973], ["O", 0.4567, 0.4484, 0.602], ["Sc", 0.596, 0.7843, 0.9185], ["O", 0.4938, 0.521, 0.5025], ["O", 0.1565, 0.4361, 0.5811], ["O", 0.0183, 0.6916, 0.8217], ["O", 0.564, 0.044, 0.685], ["Sc", 0.3674, 0.0124, 0.6064], ["O", 0.8433, 0.4932, 0.5587], ["Sc", 0.6568, 0.4964, 0.7349], ["O", 0.5787, 0.3225, 0.5478], ["O", 0.135, 0.8809, 0.8242], ["Sc", 0.9537, 0.3041, 0.9138], ["Sc", 0.5835, 0.2987, 0.8731], ["O", 0.9798, 0.464, 0.9029], ["O", 0.675, 0.2636, 0.8295], ["O", 0.634, 0.534, 0.5557], ["O", 0.4414, 0.2888, 0.8551], ["O", 0.2665, 0.9062, 0.74], ["Sc", 0.2188, 0.9903, 0.8523], ["O", 0.6312, 0.8738, 0.7182], ["Sc", 0.2963, 0.5001, 0.6099], ["O", 0.9529, 0.0975, 0.5511], ["O", 0.4578, 0.6767, 0.5782], ["O", 0.3536, 0.5959, 0.6566], ["O", 0.3179, 0.8574, 0.5864], ["O", 0.1102, 0.2963, 0.9137], ["Sc", 0.1323, 0.9162, 0.7699], ["O", 0.7886, 0.2757, 0.5314], ["Sc", 0.7225, 0.643, 0.6625], ["Sc", 0.7638, 0.8868, 0.686], ["O", 0.4936, 0.2623, 0.6595], ["O", 0.0646, 0.7992, 0.7413], ["O", 0.7146, 0.3978, 0.6954], ["O", 0.1195, 0.5926, 0.877], ["O", 0.6843, 0.1201, 0.5028], ["O", 0.752, 0.793, 0.8978], ["O", 0.1126, 0.1543, 0.9837], ["Sc", 0.9624, 0.7579, 0.6996], ["Sc", 0.1163, 0.73, 0.6075], ["O", 0.221, 0.6123, 0.7347], ["O", 0.0684, 0.1651, 0.8341], ["Sc", 0.0028, 0.4828, 0.5671], ["Sc", 0.0977, 0.6585, 0.7656], ["Sc", 0.4475, 0.8745, 0.5465], ["Sc", 0.3189, 0.6671, 0.5446], ["Sc", 0.5423, 0.9815, 0.8312], ["O", 0.6626, 0.9413, 0.9405], ["O", 0.6791, 0.1058, 0.5817], ["O", 0.8074, 0.753, 0.8209], ["O", 0.1097, 0.2256, 0.5965], ["O", 0.5576, 0.2471, 0.9279], ["Sc", 0.5404, 0.9013, 0.6586], ["O", 0.3297, 0.3785, 0.4822], ["O", 0.3269, 0.1433, 0.6423], ["Sc", 0.033, 0.7244, 0.5268], ["Sc", 0.1745, 0.1373, 0.6375], ["O", 0.4957, 0.9042, 0.7789], ["Sc", 0.0083, 0.2658, 0.7079], ["Sc", 0.1459, 0.8761, 0.9243], ["O", 0.1008, 0.999, 0.5165], ["Sc", 0.7487, 0.3912, 0.8212], ["O", 0.2799, 0.4588, 0.7845], ["O", 0.0536, 0.7815, 0.8922], ["O", 0.9074, 0.3335, 0.9694], ["Sc", 0.944, 0.2741, 0.8194], ["Sc", 0.7685, 0.6282, 0.5581], ["O", 0.6231, 0.1142, 0.9809], ["O", 0.3493, 0.3042, 0.5566], ["Sc", 0.1039, 0.14, 0.5504], ["O", 0.3474, 0.9842, 0.5303], ["Sc", 0.9531, 0.9428, 0.5479], ["Sc", 0.1293, 0.1246, 0.9259], ["Sc", 0.7679, 0.623, 0.7954], ["O", 0.8963, 0.6435, 0.8934], ["O", 0.3813, 0.9585, 0.6616], ["Sc", 0.916, 0.7751, 0.8602], ["Sc", 0.8304, 0.4911, 0.89], ["O", 0.5058, 0.9283, 0.6013], ["Sc", 0.5709, 0.1738, 0.5493], ["O", 0.6211, 0.6967, 0.7999], ["O", 0.0659, 0.3795, 0.838], ["O", 0.0649, 0.8425, 0.5701], ["O", 0.6526, 0.4422, 0.8676], ["Sc", 0.9957, 0.5443, 0.6642], ["Sc", 0.331, 0.6011, 0.7783], ["Sc", 0.5469, 0.6507, 0.5213], ["O", 0.8698, 0.1403, 0.8278], ["O", 0.9759, 0.4238, 0.6218], ["O", 0.4892, 0.7538, 0.6612], ["O", 0.8038, 0.563, 0.7468], ["O", 0.81, 0.7476, 0.6878], ["O", 0.0469, 0.6309, 0.5713], ["Sc", 0.4831, 0.6036, 0.693], ["O", 0.3845, 0.0101, 0.8407], ["O", 0.2337, 0.7761, 0.6581], ["Sc", 0.7189, 0.3936, 0.5626], ["O", 0.235, 0.2709, 0.8071], ["Sc", 0.7173, 0.118, 0.8344], ["Sc", 0.4053, 0.9056, 0.9059], ["O", 0.065, 0.0461, 0.7512], ["O", 0.6973, 0.6711, 0.6065], ["Sc", 0.5993, 0.0901, 0.922], ["O", 0.215, 0.0549, 0.5818]]}, "definitions": "The barrier for holes is the channel's valence edge less the insulator's, and that for electrons is the insulator's conduction edge less the channel's. By our own rule, the glass's valence edge passes over one filled level for every 20 anions, which in oxides usually puts it 0.2 to 0.7 eV under the highest, and with nitrogen can put it further. Its conduction edge passes over up to as many empty levels that are spread over fewer than ten atoms.", "notes_on_the_results": {"caveats": ["The channel has next to no gap in this calculation, and any that the real one has would lower the barrier for electrons."]}, "run_times": ["r²SCAN and HSE06 on the channel's crystal in our DFT code (8 atoms): 59 s on 16 vCPUs (AMD EPYC).", "melt, quench and vibrations of the glass with PET-MAD, 6 runs (105 atoms): 959 to 2,937 s each on 4 vCPUs (AMD EPYC, Intel Xeon).", "r²SCAN relaxation of the glass in our DFT code, 6 runs (105 atoms): 75 to 466 s each on 16 vCPUs (AMD EPYC, Intel Xeon).", "levels of the glass in our DFT code, once with HSE06 and twice with dielectric-dependent PBE0, 6 runs (105 atoms): 253 to 497 s each on 16 vCPUs (AMD EPYC).", "melt and quench of the insulator on the channel with PET-MAD, 10 runs (285 atoms): 761 to 2,322 s each on 16 vCPUs (AMD EPYC, Intel Xeon).", "r²SCAN relaxation of the stack in our DFT code, 10 runs (285 atoms): 417 to 1,262 s each on 16 vCPUs (AMD EPYC, Intel Xeon)."]}